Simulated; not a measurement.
{"material": "amorphous SiO₂/largely crystalline HfO₂ with an oxide layer of 50% Al and 50% Ca", "family": "dipole layers between amorphous silica and largely crystalline hafnia", "design": {"dopant": "Ca", "codopant": "Al", "share": 50}, "added_cations_1e14_per_cm2": {"Al": 3.63, "Ca": 3.63}, "method": "Learned potentials made this structure. NEP89 quenched the two films, and PET-MAD relaxed them, and then, with every mass set to 25 u, melted the middle of the stack at 5000 K, held it at 3200 K for 4.5 ps, cooled it to 1400 K in 9 ps and then to 100 K, and relaxed it. r²SCAN at 500 eV (PAW, Γ point, dipole correction) then relaxed it for up to 12 steps, towards 0.12 eV/Å. Atoms tagged 0 stayed where the potentials put them, and those tagged 2 moved as one body. The undoped stacks' and crystalline oxides' values were calculated beforehand in the DFT code, with the same PAW files. A threshold shift is the vacuum step of a blank, which is the same stack with a layer of HfO₂, less this stack's.", "check_against_measurements": "This method missed its check: for six elements, differences between mean shifts were 0.32 V off, where 0.25 was allowed and predicting no change gives 0.44. That supports a large change's direction, and not its size. The other quantities are unchecked. Measured with Al alone, in other stacks: +40 mV for each 10¹⁴/cm² (Suarez-Segovia et al., IEEE Electron Device Letters), and +0.12 V for 0.56 nm of its oxide (Zheng et al., IEEE Transactions on Electron Devices, 2022). No measured shift was compared for Ca.", "limits": "There is no silicon channel, gate metal or fixed charge, and the layer was put at the interface by hand. The potentials have no explicit long-range electrostatics. PET-MAD's energies favour large dipoles more than r²SCAN's do, so it probably exaggerates differences between layers. The slab's free faces can set its gap. The melt's height is fixed by an assumed volume for each oxide, which the added thickness mostly repeats.", "note": "This is one small glass. Its step scatters from glass to glass by 0.6 to 1.2 V, depending on the layer, so only the mean of many is a prediction. A state's shares are as the DFT code divides it among the atoms, and another division would give other shares.", "zero_of_the_shifts": "The blank only adds HfO₂ to HfO₂, which should shift nothing, yet its vacuum step lies 0.26 ± 0.05 V from that of the stack with no layer, for an unknown cause. So the zero of these shifts is unsure by about that much, and those from the blank were mostly more negative than the measured ones.", "threshold_shift_of_all_cells_V": {"mean": -0.407, "standard_error": 0.08, "cells": 128, "mean_from_the_stack_with_no_layer": -0.143}, "r2SCAN": {"vacuum_step_hafnia_less_silica_eV": -1.746, "slab_gap_eV": 4.471, "highest_filled_state_shares": {"Si": 0.04, "O": 0.94, "Hf": 0.01, "Al": 0.0, "Ca": 0.01}, "lowest_empty_state_shares": {"Si": 0.0, "O": 0.4, "Hf": 0.6, "Al": 0.0, "Ca": 0.0}, "threshold_shift_V": -0.559, "largest_force_left_eV_per_angstrom": 0.082, "dopants": {"Al": {"effective_coordination_number": 4.04, "oxygen_bond_angstrom": 1.793, "share_of_its_oxygens_on_Si": 0.44, "share_of_its_oxygens_on_Hf": 0.62}, "Ca": {"effective_coordination_number": 5.2, "oxygen_bond_angstrom": 2.389, "share_of_its_oxygens_on_Si": 0.68, "share_of_its_oxygens_on_Hf": 0.58}}, "Si_O_Si_bridges": 37, "oxygens_on_one_Si": 23, "O_O_bonds": 0}, "structure_from_the_learned_potentials": {"cell_angstrom": [10.5, 10.5, 29.0], "elements": "Si O Si Si Si O O Si O O Si O O O O O Si O Si O O O O Si O Si Si O O O O Si O O O Si Si Si O O O Si Si Si Si O Si O O O O O O Si O O Si O O O O O O O O O Si O O Si O O Hf Hf O O O O Hf O Hf O O O O O O O Hf O O O O Hf Hf O O O Hf Hf O O Hf Hf O O O Hf O O O O O O O Hf Hf O Hf O O O O O O O O Hf O Hf O Hf Hf O O Hf O Hf O Hf O Hf Hf O Al Al O Ca O O O Ca Ca Ca O O O Al O O O Al", "tags": "000101000001100001110101011000110100001110110110101011000011010011101011212221211122111211212222122122212211221122212211112211121211211221221111111111111111111111", "positions_angstrom": [[4.517, 4.554, 6.435], [3.075, 4.313, 7.128], [4.161, 9.939, 6.452], [8.12, 9.722, 13.171], [8.043, 7.101, 6.518], [4.324, 0.601, 10.48], [4.951, 3.144, 5.778], [3.866, 0.668, 8.933], [1.1, 3.578, 8.795], [8.564, 9.489, 8.884], [5.426, 1.963, 6.795], [9.648, 1.307, 11.638], [7.04, 0.117, 20.081], [9.339, 2.092, 8.523], [1.422, 2.11, 6.688], [8.844, 5.83, 5.921], [1.598, 0.598, 7.268], [7.782, 9.946, 11.552], [9.824, 3.415, 14.792], [10.231, 9.388, 10.83], [9.036, 8.365, 6.58], [2.805, 4.065, 13.506], [6.899, 2.22, 7.361], [6.976, 9.566, 18.773], [2.257, 0.732, 8.747], [5.212, 6.513, 11.285], [8.686, 9.074, 10.443], [7.51, 6.721, 8.015], [4.508, 1.939, 8.149], [8.569, 0.456, 6.626], [6.542, 5.99, 12.29], [7.933, 6.914, 12.364], [5.689, 4.797, 7.542], [3.827, 6.334, 14.27], [2.621, 10.382, 6.233], [6.006, 6.187, 8.314], [9.541, 4.578, 6.637], [8.461, 1.982, 7.142], [5.037, 8.055, 11.372], [5.727, 5.948, 9.861], [8.941, 5.855, 13.061], [9.264, 9.726, 7.416], [3.638, 3.238, 14.616], [2.997, 5.62, 13.106], [1.624, 3.633, 7.242], [10.391, 10.046, 16.177], [0.11, 0.037, 11.933], [5.227, 0.574, 5.98], [7.427, 0.302, 14.08], [0.638, 4.596, 6.378], [10.11, 3.282, 13.211], [5.017, 7.252, 7.593], [9.83, 9.846, 13.351], [3.712, 9.584, 15.031], [9.304, 4.631, 8.27], [4.519, 5.859, 5.444], [5.155, 7.275, 5.967], [0.322, 10.137, 7.461], [1.615, 0.176, 12.203], [3.856, 4.002, 16.016], [6.736, 7.377, 5.583], [7.764, 8.153, 13.429], [4.384, 8.617, 5.546], [4.37, 9.854, 8.092], [8.342, 7.529, 10.905], [9.651, 3.69, 10.688], [9.184, 2.822, 11.969], [8.979, 3.137, 6.12], [2.036, 9.544, 14.807], [10.008, 3.449, 9.155], [10.417, 4.876, 15.188], [7.606, 3.03, 12.326], [3.719, 2.998, 22.036], [1.973, 6.498, 19.403], [8.962, 1.587, 21.55], [3.721, 1.626, 23.51], [1.972, 4.116, 21.734], [3.657, 2.731, 19.666], [0.22, 3.001, 22.031], [7.307, 2.716, 19.971], [5.515, 1.552, 19.342], [1.669, 2.317, 17.69], [5.468, 1.587, 21.55], [3.717, 6.886, 23.481], [10.408, 2.172, 15.625], [0.188, 7.933, 19.888], [8.831, 2.394, 17.996], [1.974, 9.372, 21.722], [5.447, 6.797, 19.35], [5.785, 3.255, 18.075], [7.22, 4.446, 23.554], [0.152, 5.392, 19.639], [3.716, 4.444, 23.556], [0.222, 8.256, 22.002], [5.468, 5.594, 23.12], [8.968, 4.113, 21.739], [3.868, 0.233, 19.266], [3.725, 9.682, 23.54], [8.972, 0.331, 23.128], [0.091, 9.084, 18.176], [5.467, 4.114, 21.744], [0.222, 4.446, 23.549], [7.222, 8.252, 22.006], [3.901, 4.224, 18.019], [0.219, 6.886, 23.474], [5.465, 6.841, 21.528], [1.818, 10.302, 17.893], [8.938, 6.507, 19.377], [5.477, 9.37, 21.725], [1.972, 6.846, 21.524], [1.919, 7.85, 17.886], [6.421, 5.795, 15.136], [7.217, 1.628, 23.511], [0.224, 9.683, 23.54], [0.221, 1.627, 23.501], [8.861, 1.131, 19.556], [3.724, 8.253, 22.004], [7.217, 6.886, 23.483], [6.768, 4.293, 13.81], [2.758, 1.918, 14.818], [8.178, 3.512, 15.029], [8.563, 9.912, 18.239], [8.964, 6.842, 21.525], [7.226, 9.683, 23.545], [7.041, 5.485, 19.356], [5.681, 8.607, 18.231], [3.689, 0.083, 16.346], [1.971, 5.594, 23.113], [8.864, 4.848, 17.886], [7.217, 3.0, 22.037], [0.271, 2.701, 19.892], [3.61, 9.141, 17.932], [8.969, 5.594, 23.115], [3.83, 5.493, 19.652], [7.354, 8.075, 19.791], [5.474, 0.332, 23.129], [1.975, 1.589, 21.549], [0.179, 3.848, 18.265], [8.972, 9.371, 21.723], [1.975, 0.332, 23.126], [0.147, 0.168, 19.581], [2.007, 1.253, 19.414], [1.622, 0.968, 16.117], [4.436, 10.008, 13.684], [0.333, 9.088, 14.756], [4.83, 6.514, 15.675], [9.33, 7.492, 17.705], [3.366, 9.446, 11.707], [5.191, 3.059, 13.939], [10.293, 7.48, 14.787], [1.522, 6.238, 12.881], [8.203, 0.97, 16.23], [5.702, 1.057, 12.483], [8.621, 6.271, 15.986], [6.368, 0.453, 17.832], [4.259, 8.267, 15.908], [3.924, 5.643, 11.753], [0.091, 6.06, 13.825], [4.83, 6.072, 17.438], [3.674, 8.006, 19.795], [1.928, 4.909, 18.003], [7.448, 3.842, 18.558]]}, "structure_after_r2SCAN": {"cell_angstrom": [10.5, 10.5, 29.0], "elements": "Si O Si Si Si O O Si O O Si O O O O O Si O Si O O O O Si O Si Si O O O O Si O O O Si Si Si O O O Si Si Si Si O Si O O O O O O Si O O Si O O O O O O O O O Si O O Si O O Hf Hf O O O O Hf O Hf O O O O O O O Hf O O O O Hf Hf O O O Hf Hf O O Hf Hf O O O Hf O O O O O O O Hf Hf O Hf O O O O O O O O Hf O Hf O Hf Hf O O Hf O Hf O Hf O Hf Hf O Al Al O Ca O O O Ca Ca Ca O O O Al O O O Al", "tags": "000101000001100001110101011000110100001110110110101011000011010011101011212221211122111211212222122122212211221122212211112211121211211221221111111111111111111111", "positions_angstrom": [[4.517, 4.554, 6.435], [3.075, 4.313, 7.128], [4.161, 9.939, 6.452], [8.194, 9.749, 13.144], [8.043, 7.101, 6.518], [4.356, 0.602, 10.463], [4.951, 3.144, 5.778], [3.866, 0.668, 8.933], [1.1, 3.578, 8.795], [8.564, 9.489, 8.884], [5.426, 1.963, 6.795], [9.753, 1.33, 11.572], [7.192, 0.3, 19.943], [9.339, 2.092, 8.523], [1.422, 2.11, 6.688], [8.844, 5.83, 5.921], [1.598, 0.598, 7.268], [7.85, 9.964, 11.53], [9.935, 3.485, 14.729], [10.288, 9.398, 10.772], [9.036, 8.365, 6.58], [2.888, 4.148, 13.439], [6.899, 2.22, 7.361], [7.137, 9.742, 18.639], [2.257, 0.732, 8.747], [5.326, 6.546, 11.279], [8.737, 9.078, 10.428], [7.51, 6.721, 8.015], [4.508, 1.939, 8.149], [8.569, 0.456, 6.626], [6.648, 5.994, 12.268], [8.019, 6.939, 12.366], [5.689, 4.797, 7.542], [3.915, 6.422, 14.209], [2.621, 10.382, 6.233], [6.006, 6.187, 8.314], [9.541, 4.578, 6.637], [8.461, 1.982, 7.142], [5.21, 8.09, 11.381], [5.788, 5.944, 9.862], [9.036, 5.897, 13.072], [9.264, 9.726, 7.416], [3.742, 3.295, 14.509], [3.089, 5.698, 13.049], [1.624, 3.633, 7.242], [10.562, 10.145, 16.047], [0.183, 0.038, 11.872], [5.227, 0.574, 5.98], [7.515, 0.344, 14.039], [0.638, 4.596, 6.378], [10.206, 3.319, 13.151], [5.017, 7.252, 7.593], [9.899, 9.877, 13.29], [3.868, 9.696, 14.916], [9.304, 4.631, 8.27], [4.519, 5.859, 5.444], [5.155, 7.275, 5.967], [0.322, 10.137, 7.461], [1.687, 0.12, 12.175], [3.967, 4.025, 15.92], [6.736, 7.377, 5.583], [7.835, 8.181, 13.427], [4.384, 8.617, 5.546], [4.37, 9.854, 8.092], [8.423, 7.536, 10.907], [9.66, 3.733, 10.675], [9.262, 2.825, 11.94], [8.979, 3.137, 6.12], [2.205, 9.584, 14.72], [10.008, 3.449, 9.155], [10.546, 4.937, 15.128], [7.69, 3.01, 12.317], [3.876, 3.183, 21.88], [2.13, 6.663, 19.254], [9.119, 1.772, 21.394], [3.878, 1.811, 23.354], [2.129, 4.301, 21.578], [3.812, 2.912, 19.527], [0.377, 3.187, 21.875], [7.479, 2.902, 19.814], [5.677, 1.726, 19.196], [1.834, 2.473, 17.543], [5.624, 1.773, 21.394], [3.874, 7.071, 23.325], [10.542, 2.249, 15.541], [0.34, 8.099, 19.739], [9.014, 2.56, 17.853], [2.131, 9.558, 21.566], [5.6, 6.962, 19.207], [5.942, 3.432, 17.937], [7.376, 4.632, 23.398], [0.307, 5.563, 19.478], [3.873, 4.629, 23.4], [0.38, 8.441, 21.846], [5.624, 5.779, 22.964], [9.125, 4.298, 21.583], [4.035, 0.422, 19.104], [3.882, 9.867, 23.384], [9.129, 0.517, 22.972], [0.246, 9.246, 18.043], [5.624, 4.299, 21.588], [0.378, 4.632, 23.393], [7.379, 8.438, 21.85], [4.039, 4.372, 17.897], [0.376, 7.071, 23.318], [5.622, 7.026, 21.372], [1.986, 10.451, 17.775], [9.092, 6.674, 19.234], [5.634, 9.556, 21.569], [2.129, 7.031, 21.368], [2.073, 8.006, 17.737], [6.538, 5.862, 15.049], [7.374, 1.813, 23.355], [0.381, 9.869, 23.384], [0.378, 1.812, 23.345], [9.022, 1.307, 19.412], [3.88, 8.439, 21.848], [7.374, 7.072, 23.326], [6.879, 4.33, 13.767], [2.863, 1.967, 14.639], [8.296, 3.553, 14.981], [8.718, 10.083, 18.099], [9.12, 7.028, 21.369], [7.383, 9.868, 23.389], [7.188, 5.662, 19.211], [5.845, 8.785, 18.099], [3.851, 0.223, 16.205], [2.128, 5.779, 22.957], [9.008, 5.017, 17.751], [7.374, 3.185, 21.881], [0.437, 2.879, 19.738], [3.77, 9.298, 17.795], [9.126, 5.779, 22.959], [3.99, 5.668, 19.524], [7.521, 8.262, 19.649], [5.631, 0.517, 22.973], [2.132, 1.775, 21.392], [0.338, 4.02, 18.113], [9.129, 9.556, 21.567], [2.132, 0.517, 22.97], [0.304, 0.343, 19.432], [2.164, 1.424, 19.269], [1.758, 1.083, 15.999], [4.569, 10.098, 13.553], [0.5, 9.159, 14.649], [4.975, 6.654, 15.556], [9.471, 7.66, 17.565], [3.466, 9.425, 11.659], [5.286, 3.128, 13.833], [10.444, 7.558, 14.702], [1.621, 6.315, 12.796], [8.319, 1.099, 16.12], [5.8, 1.129, 12.379], [8.74, 6.429, 15.862], [6.532, 0.631, 17.696], [4.456, 8.402, 15.788], [4.011, 5.709, 11.704], [0.218, 6.123, 13.771], [4.961, 6.223, 17.306], [3.825, 8.185, 19.643], [2.09, 5.078, 17.865], [7.598, 4.02, 18.405]]}, "run_times": ["melt and quench of 2 cells with the learned potential PET-MAD, 64 runs (162 atoms): 1,917 to 4,628 s each on 4 vCPUs (AMD EPYC, Intel Xeon).", "r²SCAN relaxation, 128 runs (162 atoms): 103 to 1,247 s each on 16 vCPUs (AMD EPYC, Intel Xeon).", "HSE06 single point, 4 runs (162 atoms): 404 to 486 s each on 16 vCPUs (AMD EPYC)."]}